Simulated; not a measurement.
{"formula": "Ti4Fe3Co2", "space_group": "P-3m1", "property": "magnetocrystalline anisotropy and orbital moments", "method": {"name": "r²SCAN with spin–orbit coupling, in the projected form, by second variation, summed by tetrahedra", "program": "dft", "known_error": "On 20 ferromagnetic metals in our tests, given their measured structures and orders, it had the measured easy direction for 16 and the anisotropy constant within a factor of two for 10, but another order can reverse its sign. r²SCAN has no unique form for spins that can tilt. On 60 random magnets with small cells, in the DFT code but with smearing, older PAW data and coarser k-meshes, the spin–orbit part in its multicollinear form, which we trust less, differed from the projected form's by a median of 21%, and had the other sign for 6. In the projected form, second variation came within 10% of self-consistent runs for 56 of the 58 of those that had both."}, "notes": ["The anisotropy field is 2K/M, the magnetic hardness is √(K/μ₀M²), and the bound on the energy product is for a coercivity as large as that field.", "The anisotropy is for 0 K, and includes the dipolar energy. We haven't tested the orbital moments against measurements.", "An element's sites are numbered as they come in the structure.", "The remaining notes are on the crystal's structure and ground state.", "r²SCAN puts the magnetic metals Cr, Fe and Co too low in energy beside many of their compounds, so one that has been made can seem unstable, most of all where that element is among its competing phases.", "r²SCAN can give a metal moments that are too large, or that the real one lacks, and can choose the wrong order."], "structure": {"cell": {"a": 4.193, "c": 7.847}, "sites": [["Ti", "2c", 0, 0, 0.3269], ["Ti", "2d", "1/3", "2/3", 0.1068], ["Fe", "1a", 0, 0, 0], ["Fe", "2d", "1/3", "2/3", 0.4563], ["Co", "2d", "1/3", "2/3", 0.7759]], "relaxed_in": "r²SCAN", "starting_structure": "a calculated one from the Alexandria database"}, "values": {"anisotropy_constant_MJ_per_m3": 0.17, "anisotropy_energy_meV_per_magnetic_atom": 0.025, "easy_axis": "c", "direction_is_clear_of_the_k_point_error": true, "anisotropy_field_T": 0.82, "magnetic_hardness_parameter": 0.89, "bound_on_the_energy_product_kJ_per_m3": 53, "spin_magnetisation_T": 0.52, "orbital_moments_μB": {"spins along c": {"Ti1": -0.022, "Ti2": -0.014, "Fe1": 0.023, "Fe2": 0.048, "Co": 0.049}, "spins along a": {"Ti1": -0.017, "Ti2": -0.016, "Fe1": 0.022, "Fe2": 0.047, "Co": 0.053}}}, "ground_state": {"method": "r²SCAN", "program": "dft", "energy_above_hull_meV_per_atom": 49, "magnetic_order": "ferrimagnetic"}, "notes_on_the_results": {"notes": ["Spin–orbit coupling is added to the collinear state by second variation. In r²SCAN the spin moments within atomic spheres are Ti1 −0.74, Ti2 −0.52, Fe1 1.47, Fe2 2.58, Co 1.49 μB. The magnetic atoms are taken to be those of Fe1, Fe2 and Co.", "The easy axis is c. Spins at right angles to it, along a, cost 0.0253 meV per magnetic atom more, so K = 0.169 MJ/m³, to within about 0.004 from the k-points and how they are summed.", "In meV per magnetic atom, the energy along a less that along c is made of +0.0229 from spin–orbit coupling in second variation with smearing, +0.0008 from removing the smearing and +0.0016 from the dipolar fields between the atoms (without a sample's shape). Half the change in each element's spin–orbit energy is Ti +0.0015, Fe +0.0484, Co −0.0271. That splits what two elements cause together equally between them, and would add up to the first part if second order were exact.", "Orbital moments are means over a site's atoms, projected on orthogonalised (Löwdin) atomic orbitals, in second variation, and positive where parallel to the atom's spin.", "The dipolar part is summed over the spin density of the run without spin–orbit coupling. It leaves out each atom's field on itself, taking an atom to be all the points that lie nearest to it. With touching spheres as the atoms, it would be +0.0026 meV per magnetic atom, in place of +0.0016.", "In its projected form, r²SCAN sees the spin density only along the direction that is being tested, so a tilt of the spins away from that direction has no exchange field.", "The finest k-mesh has 3,000 points. The directions' energies are summed on it by tetrahedra, which have no smearing but converge more slowly with the k-mesh. The density, the spin and orbital moments and the elements' shares have a Gaussian smearing of 0.1 eV. The PAW data and the cutoff, of 561 eV, are the defaults of the DFT code."]}, "run_times": {"this_property": ["r²SCAN single point (9 atoms, 375 k-points, spin-polarised): 22 s on 4 vCPUs (Intel Xeon).", "NumPy and SciPy, dipolar sum over the spin density: 6 s on 4 vCPUs (Intel Xeon).", "r²SCAN single point with force-theorem magnetic anisotropy, continued from the converged state (9 atoms, 375 k-points, 3,000-point k-mesh for the non-self-consistent bands, spin-polarised): 3.4 min on 4 vCPUs (Intel Xeon).", "Together these used 15 vCPU-minutes."]}}